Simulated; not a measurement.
{"formula": "La3CoGe", "space_group": "P2_1/m", "property": "optical response and colour of a metal", "method": {"name": "r²SCAN", "program": "dft", "known_error": "In our tests on 21 metals, its reflectance near 633 nm missed the measured one by 4 percentage points in the median, but by 19 to 28 in copper, TiN and AuAl₂, and in an earlier test by 38 in VN."}, "notes": ["The spectrum is that of independent particles, without local fields or spin–orbit coupling. The free electrons' damping isn't calculated, but taken as 0.1 eV. The transitions between bands are smeared by 0.1 eV, and their lifetimes, which would smooth peaks and dips, are left out.", "A reflectance is a flat surface's at normal incidence, and the colour is that of its mirror reflection in daylight. They and ε are means over polarisations. The film is free-standing and has that mean ε, and the sunlight is AM1.5G. The sphere is far smaller than the wavelength, and a value for a range is a mean over photon energy.", "r²SCAN misplaces the f levels of La, so the transitions from or to them are unreliable.", "The lowest plasmon is taken as the first energy at which ε₁ rises through zero with an ε₂ under 2, or under 5 if that zero is sharp. The strongest peak of energy loss can lie far higher. Over 8 eV ε₁ often grazes zero, so the plasmon can be many eV wide, and another zero could have counted. Its energy hasn't been tested against measurement.", "The remaining notes are on the crystal's structure and ground state.", "r²SCAN puts the magnetic metals Cr, Fe and Co too low in energy beside many of their compounds, so one that has been made can seem unstable, most of all where that element is among its competing phases."], "values": {"unscreened_plasma_energy_of_free_electrons_eV": 2.52, "least_unscreened_plasma_energy_over_polarisations_eV": 2.03, "polarisation_of_plasmon_and_onset": "in the direction in which the crystal conducts best", "lowest_plasmon_eV": 11.93, "interband_onset_eV": null, "reflectance_percent": {"450 nm": 52, "550 nm": 52, "633 nm": 51, "650 nm": 51}, "permittivity_at_633_nm": {"ε1": 4.9, "ε2": 21}, "interband_ε2": {"0.5 eV": 48, "0.75 eV": 28, "1 eV": 30, "1.25 eV": 26, "1.5 eV": 22, "2 eV": 21, "3 eV": 15, "5 eV": 6.8}, "colour_CIELAB": {"L*": 78, "a*": -2, "b*": 0, "C*": 2}, "sunlight_absorbed_by_an_opaque_piece_percent": 46, "daylight_through_a_10_nm_film_percent": 21, "width_of_hyperbolic_range_eV": 0.0, "absorption_of_a_small_sphere_in_water_um2_per_um3": {"400 to 700 nm": 14, "700 to 1350 nm": 5.0}, "mean_interband_ε2_from_800_to_2500_nm": 29}, "structure": {"cell": {"a": 5.64, "b": 7.011, "c": 7.15, "beta": 107.31}, "sites": [["La", "2e", 0.1168, 0.25, 0.1251], ["La", "4f", 0.3246, 0.0203, 0.7052], ["Co", "2e", 0.6811, 0.25, -0.0003], ["Ge", "2e", 0.8179, 0.25, 0.6896]], "relaxed_in": "r²SCAN", "starting_structure": "a calculated one from the Alexandria database"}, "ground_state": {"method": "r²SCAN", "program": "dft", "energy_above_hull_meV_per_atom": 105, "magnetic_order": "none"}, "notes_on_the_results": {"notes": ["The free electrons' plasma energy is 2.52 eV (3.2 along c, 2.2 along b and 2.0 perpendicular to the bc plane). The plasmon is given for light polarised in the direction in which the crystal conducts best. That polarisation's ε₁ first rises through zero at 0.82 eV, but with an ε₂ of 29 that is too damped to count as a plasmon. The lowest zero that is sharp, or has little loss, is the plasmon at 11.93 eV.", "For light polarised in the direction in which the crystal conducts best, the ε₂ of the transitions between bands is already over 1 at 0.3 eV, the lowest energy that is looked at, so no onset is given. A clear window, in which it stays under 1 just above the plasmon, is looked for only where the plasmon lies under 5 eV.", "The absorption of a small sphere of it in water has no strong, clear peak between 0.5 and 5 eV, but rises to 78 μm² per μm³ by 5 eV. The sphere's plasmon needs ε₁ near −3.5 and a small ε₂.", "From 0.3 eV, the lowest energy that is looked at, to 0.82 eV, ε₁ is negative for one polarisation and positive for another, and that is the widest of several such stretches. But to count as hyperbolic it has to be larger in size than ε₂ in both, and no such range is 0.05 eV wide. Within that stretch it comes nearest at 0.73 eV, where ε is −8.4 + 33i nearly perpendicular to the ab plane and 4.7 + 18i along b."]}, "run_times": {"this_property": ["r²SCAN single point with independent-particle optics (10 atoms, 240 k-points, 60-point k-mesh for the optics, 222 bands, k·p interpolation between the k-points): 33 s on 16 vCPUs (AMD EPYC)."]}}